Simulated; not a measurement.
{"formula": "ZnSnN2", "space_group": "I-42d", "property": "elastic stiffness", "method": {"name": "r²SCAN, from the stresses under strains of about 1% with the atoms relaxed, at 0 K", "program": "dft", "known_error": "In our tests of r²SCAN on semiconductors and insulators without moments, the bulk modulus was typically 6% from the measured one (167 crystals), and the shear modulus 4%, mostly too high (57)."}, "notes": ["The constants are the independent ones, in Voigt's notation, with x along a and y in the plane of a and b.", "The first three moduli are a polycrystal's, as Hill's means of Reuss's and Voigt's bounds, and they give the sound speeds and the Debye temperature. The hydrostatic bulk modulus is a single crystal's, in the limit of zero pressure. The minimum conductivity is Cahill's estimate of what vibrations alone would carry in the same solid fully disordered, at high temperature, and isn't the crystal's.", "An elastically stable crystal can still have unstable vibrations.", "The values leave out spin–orbit coupling."], "caution": "The crystal's structure or ground state is in some doubt; see the notes after the results.", "values": {"bulk_modulus_GPa": 152, "shear_modulus_GPa": 68.5, "young_modulus_GPa": 178, "poisson_ratio": 0.3, "elastically_stable": true, "elastic_constants_GPa": {"C11": 194, "C12": 126, "C13": 127, "C33": 216, "C44": 104, "C66": 101}, "density_g_per_cm3": 6.53, "hydrostatic_bulk_modulus_GPa": 151, "bulk_modulus_bounds_GPa": [151, 152], "shear_modulus_bounds_GPa": [60.2, 76.8], "universal_anisotropy_index": 1.4, "bulk_over_shear_modulus": 2.21, "young_moduli_along_x_y_z_GPa": [97.7, 97.7, 115], "linear_compressibilities_along_x_y_z_per_TPa": [2.41, 2.41, 1.79], "longitudinal_sound_speed_km_per_s": 6.1, "transverse_sound_speed_km_per_s": 3.24, "mean_sound_speed_km_per_s": 3.62, "debye_temperature_K": 453, "minimum_lattice_thermal_conductivity_W_per_m_K": 1.2}, "structure": {"cell": {"a": 4.746, "c": 9.574}, "sites": [["Zn", "4a", 0, 0, 0], ["Sn", "4b", 0, 0, 0.5], ["N", "8d", 0.2469, 0.25, 0.125]], "relaxed_in": "r²SCAN", "starting_structure": "a calculated one from the Open Quantum Materials Database"}, "ground_state": {"method": "r²SCAN", "program": "dft", "energy_above_hull_meV_per_atom": 8, "magnetic_order": "none"}, "notes_on_the_results": {"notes": ["The remaining notes are on the crystal's structure and ground state.", "The crystal lies 8 meV per atom above another structure of this formula, one from the Materials Project in space group Pna2_1.", "In r²SCAN, a gap as narrow as this crystal's is often half the real one, or less."]}, "run_times": {"this_property": ["r²SCAN relaxation in a fixed cell for the elastic constants, 4 runs (8 atoms, 14×14×14 k-mesh): from 44 s (4 steps) to 2.9 min (5 steps) on 16 vCPUs, summing to 7.3 min."]}}